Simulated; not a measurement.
{"formula": "CsAuSnSe3", "space_group": "C2/m", "property": "Mössbauer parameters", "of": {"nucleus": "119Sn"}, "method": {"name": "r²SCAN+rVV10", "program": "dft", "known_error": "In our tests its isomer shifts missed 27 measured ones by 0.12 mm/s on average, and its splittings were typically a quarter off, and too large for tin(II)."}, "notes": ["The parameters are for atoms at rest. Velocities are for the γ ray of 23.87 keV. The splitting has the sign of eQVzz, for the excited level's tabulated quadrupole moment Q of −132 mb (Stone, IAEA, INDC(NDS)-0833, 2021).", "The isomer shift is against CaSnO₃ or SnO₂, from the density at the nucleus by a straight line that is fitted to the measured shifts of 27 sites. How well it ranks similar crystals hasn't been tested.", "Spin–orbit coupling is left out, which can move the gradients at and beside Au and Sn. In our tests it moved some heavy elements' by next to nothing, and Bi's in Bi₂Se₃ by over half.", "The remaining notes are on the crystal's structure and ground state.", "The gap in r²SCAN+rVV10 is typically 20 to 30% too narrow, by our tests."], "structure": {"cell": {"a": 14.27, "b": 7.828, "c": 7.651, "beta": 111.13}, "sites": [["Cs", "4i", 0.1538, 0, 0.7642], ["Au", "4g", 0, 0.2109, 0], ["Sn", "4i", 0.4199, 0, 0.623], ["Se", "4i", 0.3866, 0, 0.2665], ["Se", "8j", 0.1419, 0.2215, 0.2926]], "relaxed_in": "r²SCAN+rVV10", "starting_structure": "a calculated one from the Alexandria database"}, "values": {"sites": {"Sn": {"isomer_shift_mm_per_s": 1.64, "quadrupole_splitting_mm_per_s": -0.89, "Vzz_1e21_V_per_m2": 9.92, "asymmetry": 0.74, "Vzz_axis": "at 88° to its shortest bond (to Se)"}}}, "ground_state": {"method": "r²SCAN+rVV10", "program": "dft", "energy_above_hull_meV_per_atom": 18, "magnetic_order": "none"}, "notes_on_the_results": {"notes": ["By Löwdin's projections, Sn's valence shell holds 1.27 s and 2.06 p electrons, of which the p orbital along the axis of Vzz holds 0.66 electrons, and the two across it 0.70 each on average. These counts move charge from anions to cations, so they compare only between sites with like neighbours, and to about 0.03 electron. In our tests an imbalance of under 0.2 electron followed the gradient poorly. In a few test crystals an s electron was worth about +3.6 mm/s of shift, and a p electron −0.4."]}, "run_times": {"this_property": ["r²SCAN+rVV10 single point with electric field gradients (12 atoms, 100 k-points): 10 s on 16 vCPUs (AMD EPYC).", "r²SCAN+rVV10 single point (12 atoms, 100 k-points): 18 s on 16 vCPUs (Intel Xeon).", "Together these used 7.5 vCPU-minutes."]}}